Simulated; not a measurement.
{"material": "amorphous SiO₂/largely crystalline HfO₂ with an oxide layer of 50% Ba and 50% Yb", "family": "dipole layers between amorphous silica and largely crystalline hafnia", "design": {"dopant": "Ba", "codopant": "Yb", "share": 50}, "added_cations_1e14_per_cm2": {"Ba": 3.63, "Yb": 3.63}, "method": "Learned potentials made this structure. NEP89 quenched the two films, and PET-MAD relaxed them, and then, with every mass set to 25 u, melted the middle of the stack at 5000 K, held it at 3200 K for 4.5 ps, cooled it to 1400 K in 9 ps and then to 100 K, and relaxed it. r²SCAN in VASP at 420 eV (PAW, Γ point, dipole correction) then relaxed it for up to 12 steps, towards 0.12 eV/Å. Atoms tagged 0 stayed where the potentials put them, and those tagged 2 moved as one body. A threshold shift is the vacuum step of a blank, which is the same stack with a layer of HfO₂, less this stack's. The learned potential is poor for open 4f shells, so it melted Lu in place of Yb, and only the DFT relaxation tells the two apart. There Yb is trivalent, with its 4f electrons held in the core, so their levels are left out of the gap. Our DFT code has no PAW file of Eu, Gd or Yb with 4f in the core, so VASP calculated these cells. The undoped ones are our DFT code's.", "check_against_measurements": "This method missed its check: for six elements, differences between mean shifts were 0.32 V off, where 0.25 was allowed and predicting no change gives 0.44. That supports a large change's direction, and not its size. The other quantities are unchecked. No measured shift was compared for Ba. No measured shift was compared for Yb.", "limits": "There is no silicon channel, gate metal or fixed charge, and the layer was put at the interface by hand. The potentials have no explicit long-range electrostatics. PET-MAD's energies favour large dipoles more than r²SCAN's do, so it probably exaggerates differences between layers. The slab's free faces can set its gap. The melt's height is fixed by an assumed volume for each oxide, which the added thickness mostly repeats.", "note": "This is one small glass. Its step scatters from glass to glass by 0.6 to 1.2 V, depending on the layer, so only the mean of many is a prediction. A state's shares are of its weight inside VASP's PAW spheres, and another division would give other shares.", "zero_of_the_shifts": "The blank only adds HfO₂ to HfO₂, which should shift nothing, yet its vacuum step lies 0.26 ± 0.05 V from that of the stack with no layer, for an unknown cause. So the zero of these shifts is unsure by about that much, and those from the blank were mostly more negative than the measured ones.", "threshold_shift_of_all_cells_V": {"mean": -0.922, "standard_error": 0.08, "cells": 127, "mean_from_the_stack_with_no_layer": -0.654}, "r2SCAN": {"vacuum_step_hafnia_less_silica_eV": -1.534, "slab_gap_eV": 3.566, "highest_filled_state_shares": {"O": 0.97, "Si": 0.01, "Hf": 0.0, "Ba": 0.02, "Yb": 0.0}, "lowest_empty_state_shares": {"O": 0.19, "Si": 0.0, "Hf": 0.8, "Ba": 0.0, "Yb": 0.01}, "threshold_shift_V": 0.145, "largest_force_left_eV_per_angstrom": 0.131, "dopants": {"Ba": {"effective_coordination_number": 4.98, "oxygen_bond_angstrom": 2.699, "share_of_its_oxygens_on_Si": 0.55, "share_of_its_oxygens_on_Hf": 0.55}, "Yb": {"effective_coordination_number": 5.79, "oxygen_bond_angstrom": 2.213, "share_of_its_oxygens_on_Si": 0.1, "share_of_its_oxygens_on_Hf": 0.95}}, "Si_O_Si_bridges": 46, "oxygens_on_one_Si": 5, "O_O_bonds": 0}, "structure_from_the_learned_potentials": {"cell_angstrom": [10.5, 10.5, 29.0], "elements": "O O O Si O O Si Si O O O O O O Si O O Si Si O O O Si O O Si Si Si Si O O O Si Si O O O O O O O O O Si O Si O O O O O O Si Si Si O Si O Si O Si O O Si O Si Si O O O O O O O Hf O O O Hf O O O Hf O O O O Hf Hf Hf O Hf Hf Hf O Hf Hf O Hf O Hf Hf O O O Hf Hf O O O O O Hf O O O Hf O O O Hf Hf O Hf O Hf Hf O O O O O O O O O Hf O O O O O O O O Ba Yb O O Ba O Ba O O O O O Yb Yb Ba Yb O", "tags": "001010111011001110000110000011110101011110001100110011000111111100001100212122211211121222112121112111212212211112122212222121111112221122221212111111111111111111", "positions_angstrom": [[1.993, 1.491, 8.672], [4.124, 2.274, 7.275], [10.435, 9.665, 12.118], [9.264, 4.665, 5.75], [8.607, 8.783, 9.834], [5.684, 2.677, 5.243], [4.799, 9.874, 9.324], [3.669, 4.109, 10.947], [8.357, 0.78, 10.183], [8.797, 4.752, 7.305], [7.466, 8.508, 12.272], [0.726, 5.752, 9.476], [2.145, 7.383, 7.735], [10.11, 0.345, 8.427], [6.479, 5.361, 10.42], [0.603, 7.025, 11.948], [3.518, 3.672, 9.409], [0.971, 0.713, 7.664], [4.201, 2.12, 5.669], [4.209, 0.537, 5.307], [8.827, 8.846, 5.76], [3.941, 2.722, 11.745], [8.733, 10.212, 9.028], [0.707, 1.694, 6.381], [6.186, 9.282, 5.739], [2.077, 8.446, 6.502], [9.853, 7.606, 6.07], [4.667, 9.713, 6.128], [4.959, 1.492, 11.473], [4.685, 7.79, 12.106], [7.671, 4.876, 11.43], [6.627, 4.638, 8.97], [0.854, 7.152, 8.699], [9.031, 4.012, 11.094], [7.365, 2.613, 7.374], [5.034, 5.013, 11.103], [4.688, 10.034, 7.716], [3.841, 8.656, 9.676], [2.688, 6.613, 10.69], [0.747, 8.403, 9.749], [4.791, 0.637, 12.8], [10.065, 7.369, 7.696], [2.804, 2.816, 5.096], [7.881, 3.848, 8.292], [4.42, 0.768, 10.106], [7.917, 1.447, 11.559], [1.689, 9.894, 7.107], [1.978, 3.761, 7.373], [1.219, 1.254, 16.169], [6.722, 6.94, 10.236], [3.549, 8.567, 5.827], [7.71, 10.076, 7.763], [3.489, 7.953, 11.104], [1.23, 5.71, 11.061], [2.926, 2.761, 8.242], [8.186, 3.61, 5.077], [1.425, 3.113, 5.988], [6.218, 9.525, 10.039], [7.521, 9.586, 13.532], [7.823, 0.558, 12.906], [7.229, 8.414, 10.634], [8.945, 2.636, 12.002], [6.452, 2.087, 11.281], [0.798, 8.579, 11.368], [9.304, 6.249, 5.334], [7.235, 2.443, 5.752], [7.643, 9.903, 6.153], [7.726, 0.898, 5.461], [8.874, 3.509, 9.547], [10.346, 4.752, 11.578], [0.268, 4.088, 5.417], [0.856, 7.983, 5.518], [8.273, 4.751, 23.87], [6.303, 6.232, 18.712], [1.729, 2.998, 23.494], [6.167, 9.626, 14.447], [8.27, 1.252, 23.866], [0.257, 9.999, 22.109], [9.644, 8.248, 22.396], [1.528, 1.161, 20.035], [9.266, 4.561, 20.124], [0.255, 3.0, 22.107], [2.167, 9.813, 16.301], [3.739, 0.529, 16.955], [9.358, 1.329, 20.221], [2.98, 10.006, 21.911], [6.155, 7.682, 16.407], [1.729, 9.999, 23.496], [1.73, 6.498, 23.49], [6.98, 6.499, 23.498], [3.417, 8.228, 16.658], [2.679, 2.802, 19.824], [4.395, 8.251, 22.393], [10.208, 8.433, 18.05], [3.024, 8.251, 23.862], [1.724, 9.654, 20.238], [7.474, 6.164, 16.85], [0.059, 8.522, 20.099], [6.976, 2.998, 23.495], [9.174, 2.89, 18.04], [8.216, 2.85, 19.834], [2.58, 2.791, 16.352], [0.58, 1.25, 23.922], [2.051, 4.618, 15.823], [3.024, 4.748, 23.861], [9.643, 1.249, 22.395], [5.201, 1.125, 18.252], [5.832, 8.253, 23.923], [5.505, 2.998, 22.105], [9.384, 5.343, 17.032], [6.211, 4.482, 16.735], [1.313, 3.063, 18.151], [5.292, 4.556, 18.484], [2.982, 6.501, 21.907], [3.239, 8.218, 19.927], [5.508, 6.501, 22.108], [4.391, 1.248, 22.395], [0.582, 4.752, 23.92], [3.676, 5.969, 18.138], [8.231, 10.0, 21.912], [6.978, 9.999, 23.495], [9.641, 4.75, 22.395], [8.274, 8.249, 23.868], [4.712, 0.594, 14.836], [0.582, 8.246, 23.921], [2.613, 6.16, 19.876], [10.455, 4.584, 18.52], [0.764, 8.174, 16.229], [1.016, 6.496, 18.461], [1.39, 9.808, 18.26], [2.976, 10.124, 14.538], [8.23, 6.499, 21.912], [0.258, 6.499, 22.101], [5.831, 4.749, 23.92], [4.23, 1.372, 20.112], [1.494, 4.552, 20.12], [4.394, 4.749, 22.391], [5.829, 1.249, 23.921], [2.976, 2.995, 21.908], [3.022, 1.251, 23.871], [4.104, 4.666, 20.275], [8.227, 3.003, 21.911], [6.377, 2.797, 19.011], [5.51, 10.0, 22.102], [8.441, 7.804, 17.583], [7.962, 3.06, 15.583], [7.399, 9.534, 16.567], [9.312, 10.183, 17.526], [2.252, 4.498, 11.628], [1.767, 0.927, 12.633], [7.697, 5.809, 14.891], [9.769, 7.007, 14.132], [5.962, 9.818, 18.417], [8.577, 9.174, 14.675], [3.86, 3.006, 18.009], [6.272, 1.102, 16.349], [3.88, 2.406, 14.909], [0.072, 1.224, 18.281], [2.16, 6.52, 16.67], [5.406, 6.626, 14.02], [4.955, 7.945, 18.154], [2.356, 8.997, 11.736]]}, "structure_after_r2SCAN": {"cell_angstrom": [10.5, 10.5, 29.0], "elements": "O O O Si O O Si Si O O O O O O Si O O Si Si O O O Si O O Si Si Si Si O O O Si Si O O O O O O O O O Si O Si O O O O O O Si Si Si O Si O Si O Si O O Si O Si Si O O O O O O O Hf O O O Hf O O O Hf O O O O Hf Hf Hf O Hf Hf Hf O Hf Hf O Hf O Hf Hf O O O Hf Hf O O O O O Hf O O O Hf O O O Hf Hf O Hf O Hf Hf O O O O O O O O O Hf O O O O O O O O Ba Yb O O Ba O Ba O O O O O Yb Yb Ba Yb O", "tags": "001010111011001110000110000011110101011110001100110011000111111100001100212122211211121222112121112111212212211112122212222121111112221122221212111111111111111111", "positions_angstrom": [[1.993, 1.491, 8.672], [4.124, 2.274, 7.275], [10.404, 9.566, 12.135], [9.264, 4.665, 5.75], [8.593, 8.701, 9.724], [5.684, 2.677, 5.243], [4.78, 9.836, 9.309], [3.674, 4.002, 11.001], [8.364, 0.679, 10.227], [8.797, 4.752, 7.305], [7.552, 8.299, 12.114], [0.712, 5.731, 9.47], [2.145, 7.383, 7.735], [10.11, 0.345, 8.427], [6.459, 5.293, 10.409], [0.618, 6.931, 11.97], [3.494, 3.617, 9.459], [0.971, 0.713, 7.664], [4.201, 2.12, 5.669], [4.209, 0.537, 5.307], [8.827, 8.846, 5.76], [3.927, 2.615, 11.816], [8.744, 10.172, 9.012], [0.707, 1.694, 6.381], [6.186, 9.282, 5.739], [2.077, 8.446, 6.502], [9.853, 7.606, 6.07], [4.667, 9.713, 6.128], [4.903, 1.347, 11.518], [4.732, 7.738, 11.952], [7.696, 4.847, 11.395], [6.594, 4.553, 8.973], [0.854, 7.152, 8.699], [9.013, 3.9, 11.088], [7.365, 2.613, 7.374], [5.048, 4.904, 11.142], [4.688, 10.034, 7.716], [3.802, 8.619, 9.597], [2.69, 6.544, 10.651], [0.716, 8.365, 9.772], [4.736, 0.374, 12.762], [10.065, 7.369, 7.696], [2.804, 2.816, 5.096], [7.881, 3.848, 8.292], [4.387, 0.716, 10.104], [7.877, 1.293, 11.606], [1.689, 9.894, 7.107], [1.978, 3.761, 7.373], [0.961, 0.215, 15.929], [6.676, 6.851, 10.103], [3.549, 8.567, 5.827], [7.71, 10.076, 7.763], [3.484, 7.904, 11.021], [1.243, 5.648, 11.044], [2.926, 2.761, 8.242], [8.186, 3.61, 5.077], [1.425, 3.113, 5.988], [6.2, 9.465, 10.014], [7.494, 9.274, 13.427], [7.766, 0.331, 12.932], [7.215, 8.309, 10.503], [8.868, 2.533, 12.026], [6.408, 1.936, 11.381], [0.781, 8.493, 11.393], [9.304, 6.249, 5.334], [7.235, 2.443, 5.752], [7.643, 9.903, 6.153], [7.726, 0.898, 5.461], [8.863, 3.435, 9.536], [10.343, 4.642, 11.558], [0.268, 4.088, 5.417], [0.856, 7.983, 5.518], [7.939, 3.656, 23.602], [5.953, 5.312, 18.432], [1.395, 1.903, 23.226], [6.078, 9.068, 14.224], [7.937, 0.156, 23.598], [-0.077, 8.904, 21.841], [9.31, 7.153, 22.127], [1.248, 0.093, 19.813], [8.995, 3.484, 19.88], [-0.079, 1.905, 21.839], [1.98, 8.834, 15.988], [3.481, -0.425, 16.756], [9.037, 0.266, 19.979], [2.646, 8.911, 21.643], [5.929, 6.922, 16.225], [1.396, 8.904, 23.228], [1.396, 5.402, 23.222], [6.646, 5.404, 23.23], [3.186, 7.194, 16.297], [2.384, 1.769, 19.599], [4.062, 7.156, 22.124], [10.021, 7.403, 17.754], [2.69, 7.156, 23.594], [1.473, 8.597, 19.956], [7.146, 5.267, 16.572], [-0.138, 7.433, 19.804], [6.642, 1.903, 23.227], [8.914, 1.823, 17.817], [7.93, 1.807, 19.574], [2.201, 1.781, 16.247], [0.247, 0.155, 23.654], [1.467, 3.517, 15.706], [2.69, 3.653, 23.592], [9.309, 0.154, 22.127], [4.928, 0.186, 18.056], [5.498, 7.158, 23.654], [5.172, 1.903, 21.836], [8.922, 4.245, 16.873], [5.913, 3.553, 16.477], [1.01, 1.986, 17.99], [4.999, 3.594, 18.201], [2.648, 5.406, 21.638], [2.999, 7.153, 19.674], [5.174, 5.406, 21.84], [4.057, 0.153, 22.127], [0.249, 3.657, 23.652], [3.362, 4.948, 17.835], [7.897, 8.904, 21.643], [6.645, 8.904, 23.226], [9.308, 3.654, 22.127], [7.94, 7.154, 23.6], [4.532, -0.132, 14.721], [0.249, 7.151, 23.653], [2.319, 5.115, 19.589], [10.15, 3.542, 18.256], [0.548, 7.213, 15.919], [0.718, 5.45, 18.128], [1.205, 8.751, 17.974], [2.936, 9.252, 14.322], [7.896, 5.404, 21.644], [-0.076, 5.403, 21.832], [5.497, 3.654, 23.651], [3.914, 0.324, 19.889], [1.193, 3.532, 19.846], [4.061, 3.654, 22.122], [5.496, 0.153, 23.653], [2.643, 1.9, 21.639], [2.688, 0.156, 23.602], [3.79, 3.634, 20.009], [7.894, 1.908, 21.642], [6.071, 1.861, 18.815], [5.176, 8.905, 21.834], [8.306, 6.817, 17.107], [7.785, 2.239, 15.329], [7.194, 8.692, 16.443], [9.067, 9.145, 17.435], [2.277, 4.472, 11.691], [1.726, 0.75, 12.734], [7.34, 5.097, 14.631], [9.33, 6.463, 13.808], [5.69, 8.887, 18.196], [8.495, 8.789, 14.583], [3.567, 2.02, 17.818], [6.008, 0.297, 16.249], [3.469, 1.558, 14.778], [-0.202, 0.166, 18.117], [1.871, 5.486, 16.337], [5.047, 6.384, 13.88], [4.647, 7.006, 17.907], [2.346, 8.921, 11.676]]}, "run_times": ["melt and quench of 2 cells with the learned potential PET-MAD, 64 runs (162 atoms): 2,030 to 5,521 s each on 4 vCPUs (AMD EPYC, Intel Xeon).", "r²SCAN relaxation in VASP, 128 runs (162 atoms): 865 to 6,816 s each on 16 vCPUs (AMD EPYC, Intel Xeon).", "HSE06 single point in VASP, 4 runs (162 atoms): 1,138 to 2,024 s each on 16 vCPUs (AMD EPYC, Intel Xeon)."]}